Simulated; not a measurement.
{"formula": "Hf7ZrO16", "space_group": "P-1", "property": "lattice thermal conductivity", "of": {"temperature_K": 300}, "method": {"name": "the phonons' Boltzmann equation with three-phonon, four-phonon and isotope scattering, and wave-like tunnelling between branches, on forces from r²SCAN", "program": "The DFT code, phono3py 4.13 and FourPhonon 1.3, with our own scripts for the force constants", "known_error": "In our test of r²SCAN near 300 K on 44 crystals that are bonded in three dimensions, it lay typically 13% above single crystals' measured values and 50% above polycrystals', and one in ten was off by a factor of 2."}, "notes": ["The conductivity is the ordered model's. Scattering by disorder is left out, so the disordered alloy's may be several times lower, above all where it mixes unlike masses.", "The conductivity is a mean over directions, for the perfect lattice as it is at 0 K, whether or not that survives to this temperature.", "The force constants were fitted to the forces in 142 randomly displaced supercells, with Born charges found by perturbation theory with r²SCAN.", "The strongest bonds set the cubic forces' share, which says little of a loosely held atom.", "The carriers' medians are weighted by the heat that each mode carries, and that of the free path needn't be the product of the other two. These medians follow whichever modes still carry the heat, so more scattering can raise them.", "Branches are counted from the lowest at each wavevector.", "The phonons' mesh has 75 wavevectors, and a listed mode's share of the heat is that of all its equivalent wavevectors together. The modes nearest Γ also stand for the longer waves that the mesh misses, so their shares, and those of the lowest frequencies, depend on the mesh.", "Tunnelling between branches is in the conductivity, and is left out of the shares of the heat and of the medians.", "This cell is nearly made up of copies of a smaller one, whose branches it folds together, so tunnelling's share isn't settled. In our test, on structures that a learned potential relaxed and with its forces, practically pure MgO, Si and AlN in cells of 16 to 64 atoms got 11 to 25% less conductivity than in their own cells, and up to 22% of it counted as tunnelling, against under 1%.", "An element's sites are numbered in the order in which the structure lists them.", "Wavevectors q are in the reciprocal axes of the conventional cell.", "The values leave out spin–orbit coupling.", "The remaining notes are on the crystal's structure and ground state.", "The gap in r²SCAN is typically 20 to 30% too narrow, by our tests."], "structure": {"cell": {"a": 8.501, "b": 8.502, "c": 9.49, "alpha": 110.88, "beta": 108.04, "gamma": 104.81}, "sites": [["Hf", "2i", 0.1248, 0.1172, 0.284], ["Hf", "2i", 0.1249, 0.6171, 0.784], ["Hf", "2i", 0.1667, 0.4087, 0.0337], ["Hf", "2i", 0.166, 0.9085, 0.5341], ["Hf", "2i", 0.3331, 0.091, 0.9659], ["Hf", "2i", 0.3327, 0.59, 0.4655], ["Hf", "2i", 0.375, 0.3833, 0.7161], ["Zr", "2i", 0.3758, 0.8832, 0.2169], ["O", "2i", 0.0886, 0.1317, 0.887], ["O", "2i", 0.0887, 0.6315, 0.387], ["O", "2i", 0.1094, 0.6458, 0.0139], ["O", "2i", 0.1103, 0.1475, 0.5154], ["O", "2i", 0.1317, 0.345, 0.2349], ["O", "2i", 0.1318, 0.8452, 0.7348], ["O", "2i", 0.2442, 0.9525, 0.3635], ["O", "2i", 0.2447, 0.4518, 0.8629], ["O", "2i", 0.2551, 0.0494, 0.1371], ["O", "2i", 0.2552, 0.5479, 0.637], ["O", "2i", 0.3667, 0.1546, 0.7648], ["O", "2i", 0.3678, 0.6529, 0.2649], ["O", "2i", 0.3896, 0.3528, 0.4847], ["O", "2i", 0.3895, 0.8528, 0.9837], ["O", "2i", 0.4098, 0.8668, 0.612], ["O", "2i", 0.4113, 0.368, 0.1122]], "relaxed_in": "r²SCAN", "starting_structure": "an ordered model of a disordered alloy, made by putting other elements into a structure from the Materials Project or the Crystallography Open Database and relaxing it with the learned potential PET-OMat"}, "values": {"conductivity_W_per_m_K": 9.4, "conductivity_by_axis_W_per_m_K": {"a": 9.7, "b": 10, "c": 9.1}, "principal_conductivities_W_per_m_K": [8.2, 9.6, 10], "isotopically_pure_conductivity_W_per_m_K": 9.4, "conductivity_in_100_nm_grains_W_per_m_K": 6.1, "conductivity_by_axis_within_one_100_nm_grain_W_per_m_K": {"a": 6.3, "b": 6.3, "c": 6.1}, "frequency_below_which_heat_is_carried_in_100_nm_grains_cm-1": {"50%": 81, "90%": 363}, "percent_of_heat_by_the_lowest_three_branches_in_100_nm_grains": 50, "lattice_thermal_diffusivity_mm2_per_s": 3.5, "isochoric_heat_capacity_MJ_per_m3_K": 2.71, "heat_carriers": {"median_free_path_nm": 54, "median_speed_km_per_s": 3.1, "median_lifetime_ps": 16, "percent_of_heat_capacity_that_carries_half_the_heat": 0.95}, "frequency_below_which_heat_is_carried_cm-1": {"50%": 65, "90%": 194}, "percent_of_heat_by_frequency_cm-1": {"0 to 50": 27, "50 to 100": 51, "100 to 150": 7, "150 to 200": 5, "200 to 250": 1, "250 to 300": 1, "300 to 350": 1, "350 to 400": 2, "400 to 450": 2, "over 450": 3}, "percent_of_heat_by_branch": {"1": 25, "2": 25, "3": 16, "4": 5, "5": 3, "6": 2, "7 to 144": 25}, "modes_that_carry_the_most_heat": [{"branch": 3, "at": "q = (0, 1/5, 0)", "equivalent_wavevectors": 2, "frequency_cm-1": 60, "speed_km_per_s": 6.3, "lifetime_ps": 22, "percent_of_heat": 3.1}, {"branch": 3, "at": "q = (1/5, 0, 0)", "equivalent_wavevectors": 2, "frequency_cm-1": 55, "speed_km_per_s": 5.9, "lifetime_ps": 22, "percent_of_heat": 2.7}, {"branch": 1, "at": "q = (0, 1/5, 0)", "equivalent_wavevectors": 2, "frequency_cm-1": 27, "speed_km_per_s": 3.2, "lifetime_ps": 73, "percent_of_heat": 2.7}, {"branch": 2, "at": "q = (1/5, −1/5, 0)", "equivalent_wavevectors": 2, "frequency_cm-1": 33, "speed_km_per_s": 3.4, "lifetime_ps": 61, "percent_of_heat": 2.6}, {"branch": 2, "at": "q = (1/5, 0, 0)", "equivalent_wavevectors": 2, "frequency_cm-1": 32, "speed_km_per_s": 3.6, "lifetime_ps": 53, "percent_of_heat": 2.4}, {"branch": 2, "at": "q = (1/5, 0, −1/3)", "equivalent_wavevectors": 2, "frequency_cm-1": 45, "speed_km_per_s": 3.3, "lifetime_ps": 43, "percent_of_heat": 2.3}, {"branch": 2, "at": "q = (0, 1/5, 0)", "equivalent_wavevectors": 2, "frequency_cm-1": 32, "speed_km_per_s": 3.4, "lifetime_ps": 56, "percent_of_heat": 2.3}, {"branch": 1, "at": "q = (0, 0, 1/3)", "equivalent_wavevectors": 2, "frequency_cm-1": 46, "speed_km_per_s": 3.1, "lifetime_ps": 47, "percent_of_heat": 2.1}], "heat_capacity_weighted_anharmonic_linewidth_percent_of_frequency": 1.4, "cubic_forces_at_classical_thermal_displacements_percent_of_harmonic": 12, "four_phonon_percent_of_heat_carrying_phonons_scattering": 3, "tunnelling_percent_of_conductivity": null}, "ground_state": {"method": "r²SCAN", "program": "dft", "energy_above_hull_meV_per_atom": 0, "magnetic_order": "none"}, "notes_on_the_results": {"notes": ["The direction of the lowest principal value lies 20° from the normal to a and b.", "The conductivity would be 3% higher without four-phonon scattering, and unchanged in the relaxation-time approximation.", "Our own correction for the longest sound waves, which phono3py's mesh samples poorly, gives 17% of the conductivity.", "The grains' walls are taken to scatter every phonon. The conductivity in grains includes 0.82 W/(m K) of tunnelling, which was calculated again with the walls' scattering added to the modes' widths. The values by axis within one grain include tunnelling.", "Tunnelling isn't calculated again for the mean values without four-phonon scattering and with one isotope of each element, but is held at 0.81 W/(m K).", "By the fitted force constants, the lowest optical mode at Γ is 91 cm⁻¹, with 92% of its kinetic energy on Hf (16% on Hf7 and 15% on Hf1); and the lowest mode of the waves that double the cell, at q = (0, 1/2, 0), is 63 cm⁻¹, moving the atoms mostly along c, with 87% of its kinetic energy on Hf (23% on Hf3 and 23% on Hf6) and 11% on O. A mode can be low because its atoms are heavy, so these shares needn't show which atom is held most loosely.", "A separate calculation of its harmonic spectrum, by frozen waves, found no imaginary mode at its own wavevectors."]}, "run_times": {"this_property": ["Drawing of randomly displaced supercells: 15 s on 4 vCPUs (AMD EPYC).", "r²SCAN single point, 146 runs: from 15 s (144 atoms, 2 k-points) to 2.1 min (240 atoms, 4 k-points) on 16 vCPUs, summing to 2.3 h.", "r²SCAN DFPT permittivity and Born charges with their ground state (48 atoms, 3×3×3 k-mesh, further k-points of its own for the field's response): 84 s on 16 vCPUs (AMD EPYC).", "phono3py and FourPhonon, phonon Boltzmann transport with three-phonon scattering and randomly sampled four-phonon processes, after a fit of force constants to given forces (48 atoms, 75 three-phonon q-points): 93 min on 16 vCPUs (Intel Xeon).", "Together these used 62 vCPU-hours."]}}